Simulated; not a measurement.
{"material": "amorphous Si₅₉Sr₃₄B₇ oxynitride with 14% N", "family": "silicate glasses and oxynitrides", "design": {"base": "Si", "second": "B", "second_percent": 7, "third": "Sr", "third_percent": 34, "fourth": null, "fourth_percent": 0, "nitrogen": 14}, "nominal_atomic_percent": {"B": 2.78, "N": 8.44, "O": 51.86, "Si": 23.42, "Sr": 13.5}, "method": "One cell of this glass, which learned potentials quenched from the melt and DFT then relaxed. One cell's values scatter about the glass's. Springs kept the hot anions from pairing. So fast a quench leaves more disorder than a real glass has, and the composition may really crystallise or unmix. VASP then calculated the cells in r²SCAN+rVV10 at one k-point, without spin. A cell counts as relaxed if no force is over 0.15 eV/Å. A learned potential proposes how the ions follow a strain or a field, and directions in which it slides are pinned. That can leave one cell's modulus a fifth too high. The moduli are Voigt's averages, an upper bound. Neighbours are counted within 1.32 times the cation's usual distance to its three nearest anions, and their means are over the cations. The mean bond length averages each kind of bond's median. The formation energy is from the elements' crystals and molecules, whose runs had their own cutoff and k-meshes, with no correction. The electrons' responses are plain r²SCAN's. The spectrum is of independent electrons on a finer mesh, with the empty bands raised by HSE06's shift. Tauc's line is fitted where α is 30,000 to 200,000 per cm, and no gap is given where it ends well below the cells' lowest transitions. The index is at 633 nm, from ε∞ in a finite field, with that spectrum's dispersion.", "check_against_measurements": {"summary": "Against measurements on dense films and bulk glasses of oxides and oxynitrides, this method's mean error, and its root-mean-square error in a change, were: density 1% low and 5% (45 cases); Young's modulus 18% low and 21% (29 cases); index 1% high and 3% (34 cases); dielectric constant κ 3% low and 37% (76 cases); Tauc gap 13% low and 23% (31 cases, and 1 with no value). Over amorphous materials of all sorts, they were 1% high and 2% for 50 bond lengths, and 1% high and 13% for 53 coordination numbers. No formation energy or thermal conductivity was compared.", "properties": {"density": {"bar": "met", "least_change_taken_as_resolved": "12%"}, "Young's modulus": {"bar": "missed, with an error in a change of 21% (23% among films), against a bar of 11% and 64% for predicting no change", "least_change_taken_as_resolved": "26%"}, "refractive index": {"bar": "missed, with an error in a change of 4.1% among films, against a bar of 3.5% and 19% for predicting no change", "least_change_taken_as_resolved": "7%"}, "dielectric constant κ": {"bar": "missed, with an error in a change of 37% (45% among films), against a bar of 15% and 90% for predicting no change", "least_change_taken_as_resolved": "57%"}, "Tauc gap": {"bar": "missed, with an error in a change of 23%, against a bar of 9% and 39% for predicting no change", "least_change_taken_as_resolved": "26%"}, "mean bond length": {"bar": "missed, with an error in a change of 2.7% among films, against a bar of 2% and 22% for predicting no change", "least_change_taken_as_resolved": "4%"}, "mean coordination number": {"bar": "missed, with an error in a change of 13% (15% among films), against a bar of 10% and 69% for predicting no change", "least_change_taken_as_resolved": "17%"}}}, "atoms_in_the_cell": {"B": 2, "N": 8, "O": 53, "Si": 24, "Sr": 14}, "density_g_per_cm3": 3.403, "youngs_modulus_gpa": 66.661, "mean_coordination": 4.95, "mean_bond_length_angstrom": 2.097, "formation_energy_ev_per_atom": -2.85, "static_dielectric_constant": 8.521, "refractive_index": 1.672, "tauc_gap_ev": 5.666, "bulk_modulus_gpa": 48.462, "shear_modulus_gpa": 26.229, "electronic_dielectric_constant": 2.744, "hse06_gap_between_levels_at_gamma_ev": 4.554, "failures": [], "structure_from_the_learned_potential": {"cubic_cell_side_angstrom": 11.298, "positions_angstrom": {"B": [[10.953, 6.351, 7.822], [3.161, 4.005, 1.577]], "N": [[8.647, 4.184, 3.461], [11.235, 0.024, 2.906], [8.972, 9.613, 3.307], [2.452, 4.799, 0.674], [7.655, 4.977, 9.979], [7.02, 3.051, 5.567], [4.899, 3.85, 9.862], [5.032, 1.157, 10.908]], "O": [[1.645, 2.607, 7.889], [10.23, 6.698, 8.908], [5.995, 10.08, 10.55], [4.551, 1.056, 3.2], [6.75, 3.005, 0.375], [8.902, 5.244, 5.932], [4.625, 9.861, 4.121], [2.703, 3.708, 2.857], [0.497, 5.317, 7.689], [10.684, 2.655, 2.586], [5.919, 5.645, 8.067], [0.947, 6.934, 0.37], [5.59, 7.636, 9.755], [10.53, 7.09, 6.616], [11.083, 5.09, 1.875], [10.333, 1.529, 5.065], [1.406, 11.057, 0.607], [11.125, 8.838, 1.888], [0.131, 9.054, 4.493], [2.338, 10.096, 3.054], [6.237, 0.918, 7.132], [7.591, 8.207, 5.367], [2.618, 10.321, 5.855], [8.414, 10.889, 0.819], [3.392, 10.108, 10.477], [5.024, 7.24, 1.613], [6.352, 5.217, 4.886], [3.465, 6.726, 8.701], [6.641, 10.947, 2.869], [7.067, 3.162, 8.284], [7.866, 8.98, 9.164], [0.144, 5.404, 4.724], [8.834, 1.746, 7.218], [7.043, 5.506, 1.32], [7.239, 7.563, 2.919], [1.817, 0.568, 9.384], [4.784, 3.272, 4.0], [7.354, 7.977, 0.332], [0.302, 4.45, 10.631], [10.866, 1.908, 9.623], [4.311, 3.262, 1.226], [9.361, 10.574, 6.375], [5.453, 7.98, 7.125], [0.007, 0.634, 7.342], [2.889, 7.948, 4.515], [2.644, 1.977, 4.902], [2.251, 1.387, 2.346], [4.537, 10.357, 1.428], [4.313, 3.887, 6.49], [9.085, 3.877, 0.82], [0.871, 9.433, 9.754], [8.734, 0.977, 3.051], [9.568, 7.068, 4.086]], "Si": [[6.75, 8.658, 10.27], [4.691, 10.882, 11.18], [7.235, 2.17, 7.006], [2.968, 9.548, 4.502], [10.184, 6.152, 5.285], [9.829, 4.084, 2.307], [10.713, 9.657, 3.195], [7.878, 4.435, 4.888], [1.534, 11.247, 2.269], [1.802, 10.545, 10.372], [4.977, 7.02, 8.314], [6.587, 7.063, 1.499], [6.289, 4.403, 9.114], [8.352, 8.161, 3.961], [8.208, 10.826, 2.387], [5.102, 2.81, 11.143], [10.286, 1.317, 3.45], [5.021, 10.85, 2.885], [9.909, 0.752, 6.455], [7.637, 4.446, 0.244], [0.701, 1.495, 8.572], [5.422, 3.85, 5.36], [3.34, 2.25, 3.487], [0.849, 5.348, 0.549]], "Sr": [[3.362, 7.42, 11.163], [10.351, 8.325, 10.963], [0.466, 9.416, 6.788], [3.593, 1.144, 6.886], [6.684, 2.42, 2.796], [5.251, 7.387, 4.585], [2.542, 4.573, 9.172], [9.899, 4.097, 9.082], [1.026, 7.123, 3.113], [1.747, 4.02, 5.783], [0.757, 2.326, 0.474], [7.019, 9.965, 6.842], [8.05, 6.95, 7.707], [7.554, 0.784, 10.288]]}}, "structure_relaxed_by_dft": {"cubic_cell_side_angstrom": 11.204, "positions_angstrom": {"B": [[10.884, 6.318, 7.756], [3.134, 3.996, 1.583]], "N": [[8.569, 4.16, 3.443], [11.162, 0.035, 2.902], [8.918, 9.53, 3.271], [2.424, 4.774, 0.67], [7.611, 5.01, 9.885], [6.974, 2.968, 5.517], [4.855, 3.888, 9.788], [4.925, 1.174, 10.783]], "O": [[1.508, 2.603, 7.816], [10.162, 6.673, 8.839], [5.969, 10.031, 10.489], [4.546, 1.047, 3.181], [6.718, 2.959, 0.318], [8.867, 5.163, 5.929], [4.629, 9.771, 4.124], [2.669, 3.697, 2.864], [0.507, 5.273, 7.613], [10.637, 2.667, 2.599], [5.864, 5.649, 7.961], [0.924, 6.888, 0.27], [5.525, 7.611, 9.652], [10.461, 7.042, 6.543], [10.971, 5.101, 1.836], [10.226, 1.538, 5.058], [1.409, 10.922, 0.61], [11.092, 8.761, 1.876], [0.168, 8.964, 4.489], [2.356, 10.02, 3.08], [6.139, 0.926, 7.176], [7.543, 8.1, 5.335], [2.631, 10.216, 5.887], [8.435, 10.796, 0.755], [3.366, 10.002, 10.332], [4.955, 7.178, 1.618], [6.31, 5.16, 4.918], [3.392, 6.69, 8.6], [6.597, 10.835, 2.752], [7.04, 3.192, 8.22], [7.821, 8.945, 9.076], [0.163, 5.326, 4.647], [8.751, 1.689, 7.22], [6.963, 5.427, 1.322], [7.175, 7.493, 2.895], [1.788, 0.616, 9.348], [4.735, 3.257, 3.988], [7.295, 7.898, 0.323], [0.283, 4.369, 10.512], [10.661, 1.828, 9.561], [4.319, 3.28, 1.253], [9.226, 10.44, 6.287], [5.347, 7.979, 7.025], [11.186, 0.545, 7.307], [2.884, 7.853, 4.515], [2.617, 1.914, 4.876], [2.272, 1.384, 2.295], [4.444, 10.256, 1.407], [4.287, 3.781, 6.508], [9.021, 3.825, 0.817], [0.821, 9.384, 9.609], [8.667, 0.986, 3.005], [9.507, 6.985, 4.027]], "Si": [[6.701, 8.609, 10.177], [4.633, 10.801, 11.073], [7.166, 2.146, 6.985], [2.967, 9.456, 4.522], [10.122, 6.083, 5.232], [9.755, 4.07, 2.3], [10.659, 9.566, 3.189], [7.83, 4.373, 4.883], [1.546, 11.147, 2.264], [1.779, 10.451, 10.271], [4.901, 7.005, 8.212], [6.52, 6.989, 1.487], [6.239, 4.431, 9.032], [8.3, 8.086, 3.924], [8.178, 10.732, 2.322], [5.053, 2.815, 11.042], [10.213, 1.322, 3.441], [4.982, 10.739, 2.852], [9.801, 0.698, 6.411], [7.591, 4.411, 0.219], [0.62, 1.46, 8.519], [5.383, 3.787, 5.36], [3.32, 2.225, 3.468], [0.823, 5.31, 0.499]], "Sr": [[3.32, 7.353, 11.065], [10.225, 8.299, 10.873], [0.494, 9.281, 6.805], [3.533, 1.132, 6.912], [6.621, 2.421, 2.736], [5.221, 7.299, 4.537], [2.497, 4.53, 9.08], [9.802, 4.047, 8.925], [1.077, 7.039, 3.067], [1.737, 3.964, 5.712], [0.711, 2.272, 0.458], [6.877, 9.904, 6.71], [8.001, 6.937, 7.631], [7.547, 0.791, 10.127]]}}, "run_times": ["melt and quench on the learned potential PET-MAD-S 1.6 (with VASP's single points, to correct its pressure), 6 runs (96 to 103 atoms): 2,981 to 6,020 s each on 4 vCPUs (AMD EPYC, Intel Xeon).", "r²SCAN+rVV10 relaxation in VASP, 6 runs (96 to 103 atoms): 315 to 2,071 s each on 16 vCPUs (AMD EPYC, Intel Xeon).", "r²SCAN response to a field in VASP, 4 runs (101 to 103 atoms): 1,260 to 1,523 s each on 16 vCPUs (AMD EPYC).", "r²SCAN+rVV10 force constants in VASP, 4 runs (101 to 103 atoms): 584 to 952 s each on 16 vCPUs (AMD EPYC, Intel Xeon).", "r²SCAN+rVV10 elastic constants in VASP, with no result: 1,015 s on 16 vCPUs (AMD EPYC).", "HSE06 levels in VASP, 4 runs (101 to 103 atoms): 232 to 309 s each on 16 vCPUs (AMD EPYC).", "r²SCAN optical spectrum in VASP, 4 runs (101 to 103 atoms): 386 to 692 s each on 16 vCPUs (AMD EPYC, Intel Xeon).", "r²SCAN+rVV10 elastic constants in VASP, 5 runs (96 to 103 atoms): 659 to 1,280 s each on 16 vCPUs (AMD EPYC, Intel Xeon)."]}